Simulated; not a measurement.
{"material": "Zn(0001) on Ta₃N₅(011) (pseudobrookite structure)", "family": "metal films on covalent crystals", "design": {"metal": "Zn(0001)", "substrate": "Ta3N5(011)"}, "interface": "Zn(0001) on Ta₃N₅(011) (pseudobrookite structure)", "metal_structure": "hcp", "model": "A clean film on a clean face, at 0 K. It is strained to a common cell with at least six of its atoms to a layer, and never to a smaller one or a multiple of that, even where the two lattices match, so it usually meets the face at many different sites. The work of adhesion is the work to part them, or twice the metal's surface energy if that is less. The contact angle follows from it by the Young–Dupré equation.", "method": "r²SCAN+rVV10 with PAW at 450 eV, in the DFT code. The learned potential PET-MAD searched for the face's reconstruction and the film's placing, and DFT relaxed the lowest that it found, with the ceramic's lower half held and the film's outer layers rigid. There is no dipole correction. The metal's surface energy is for the film's own strain, by r²SCAN+rVV10, with its own PAW datasets and a smooth cutoff centred on 360 eV. The crystal was strained in the plane as the film is, and its planes' spacing was relaxed. A slab of eight such planes, with one cell in the plane and so no room to reconstruct, was relaxed along its normal, and counted from that crystal. Left free, its planes had moved sideways by under 0.5 Å. With no strain that method gives 0.58 J/m², against 0.58 at 450 eV in the DFT code. Each material's crystal, the ceramic's surface energy and an insulator's band edges were calculated once beforehand, and aren't among this design's timed runs. The crystals and edges are from the DFT code, and a surface energy whose method isn't given above is from the DFT code.", "check_against_measurements": {"summary": "This method failed its check. The work of adhesion was compared with published wetting, mostly read at second hand. Nearly all is of liquid drops, whose works were divided by 0.78, the median ratio of the liquids' measured tensions to the calculated surface energies. On 27 pairs, changes were 0.65 J/m² off, where 0.45 was allowed and predicting none gives 0.61, and the values were 0.7 J/m² too high on average, perhaps because the measured faces were oxidised. Changes of metal on one crystal were 0.44 off, against 0.70, and changes of crystal 0.92, against 0.36. The angle was not scored, and the height and the barrier are unchecked. Only six of the listed crystals were compared, and no film of Sb, Bi or a compound.", "properties": {}}, "warnings": ["A barrier below about 1 eV may be no barrier at all, since r²SCAN's Fermi level stops near its own conduction edge, which lies up to 0.8 eV below HSE06's."], "caution": "Some of these results are doubtful; see the notes after them.", "work_of_adhesion_J_per_m2": 0.97, "work_to_part_J_per_m2": 0.97, "work_to_part_before_sides_relax_J_per_m2": 1.36, "work_to_part_by_PET_MAD_J_per_m2": 0.68, "given_back_as_sides_relax_J_per_m2": {"film": 0.24, "ceramic": 0.16}, "contact_angle_degrees": 67, "metal_surface_energy_J_per_m2": 0.69, "ceramic_surface_energy_mean_of_both_faces_J_per_m2": 1.81, "first_layer_above_highest_ceramic_atom_angstrom": 1.32, "first_layer_to_nearest_ceramic_atom": {"Zn–N": {"least_angstrom": 2.02, "mean_angstrom": 2.86, "film_atoms": 18, "film_atoms_near_the_least": 7, "near_means_within_angstrom": 0.35}, "Zn–Ta": {"least_angstrom": 2.89, "mean_angstrom": 3.39, "film_atoms": 18, "film_atoms_near_the_least": 8, "near_means_within_angstrom": 0.35}}, "in_the_top_angstrom_of_a_cell_of_the_bare_face": "2 N and 1 Ta", "area_angstrom2": 112.2, "film_principal_strains": [0.0664, -0.0147], "angle_as_laid_between_film_shortest_in_plane_bond_and_face_shortest_repeat_degrees": 0.0, "k_mesh": [3, 2, 1], "electron_barrier_with_HSE06_edges_eV": 0.05, "ceramic_HSE06_gap_on_its_mesh_eV": 2.29, "barrier_range_over_the_middle_atoms_eV": 0.85, "barrier_definition": "The bulk's HSE06 conduction edge, lined up on the electrostatic potential at the slab's middle atoms, less the slab's r²SCAN+rVV10 Fermi level. The range is the span of those atoms' line-ups. That span is between single sites of a thin, relaxed slab, and isn't the mean's error. In 173 test designs the innermost atoms alone moved the mean by at most about 0.25 eV.", "bulk_HSE06_and_r2SCAN_edges_seconds_on_16_CPUs": 50, "crystals": ["Ta₃N₅ is indexed in Cmcm, with a = 3.869 Å, b = 10.242 Å, c = 10.269 Å, as DFT relaxed it. It started from the Crystallography Open Database's entry 1005006, which PET-MAD relaxed first."], "structure_relaxed_by_PET_MAD": {"cell_angstrom": [[7.737, 0.0, 0.0], [0.0, 14.504, 0.0], [0.0, 0.0, 31.226]], "elements": ["N", "N", "Ta", "Ta", "N", "N", "N", "N", "Ta", "Ta", "N", "N", "Ta", "Ta", "N", "N", "N", "N", "Ta", "Ta", "N", "N", "Ta", "Ta", "N", "N", "N", "N", "Ta", "Ta", "N", "N", "N", "N", "Ta", "Ta", "N", "N", "N", "N", "Ta", "Ta", "N", "N", "Ta", "Ta", "N", "N", "N", "N", "Ta", "Ta", "N", "N", "Ta", "Ta", "N", "N", "N", "N", "Ta", "Ta", "N", "N", "N", "N", "Ta", "Ta", "N", "N", "N", "N", "Ta", "Ta", "N", "N", "Ta", "Ta", "N", "N", "N", "N", "Ta", "Ta", "N", "N", "Ta", "Ta", "N", "N", "N", "N", "Ta", "Ta", "N", "N", "Zn", "Zn", "Zn", "Zn", "Zn", "Zn", "Zn", "Zn", "Zn", "Zn", "Zn", "Zn", "Zn", "Zn", "Zn", "Zn", "Zn", "Zn", "Zn", "Zn", "Zn", "Zn", "Zn", "Zn", "Zn", "Zn", "Zn", "Zn", "Zn", "Zn", "Zn", "Zn", "Zn", "Zn", "Zn", "Zn", "Zn", "Zn", "Zn", "Zn", "Zn", "Zn", "Zn", "Zn", "Zn", "Zn", "Zn", "Zn", "Zn", "Zn", "Zn", "Zn", "Zn", "Zn", "Zn", "Zn", "Zn", "Zn", "Zn", "Zn", "Zn", "Zn", "Zn", "Zn", "Zn", "Zn", "Zn", "Zn", "Zn", "Zn", "Zn", "Zn"], "positions_angstrom": [[3.867, 0.486, 5.5], [7.736, 0.486, 5.5], [1.933, 0.305, 6.056], [5.802, 0.305, 6.056], [7.736, 6.814, 6.424], [3.868, 6.814, 6.424], [1.934, 9.302, 6.699], [5.802, 9.302, 6.699], [7.737, 8.591, 7.091], [3.868, 8.591, 7.091], [1.933, 13.097, 6.981], [5.802, 13.097, 6.981], [1.934, 11.202, 7.47], [5.802, 11.202, 7.47], [7.736, 3.656, 7.608], [3.868, 3.656, 7.608], [7.737, 10.793, 7.864], [3.868, 10.793, 7.864], [1.933, 3.276, 8.118], [5.802, 3.276, 8.118], [1.933, 1.162, 7.839], [5.802, 1.162, 7.839], [7.736, 5.824, 8.02], [3.868, 5.824, 8.02], [1.934, 5.338, 8.497], [5.802, 5.338, 8.497], [7.737, 7.782, 8.84], [3.868, 7.782, 8.84], [1.934, 14.047, 8.973], [5.802, 14.047, 8.973], [1.934, 11.832, 9.39], [5.802, 11.832, 9.39], [7.737, 13.71, 9.492], [3.868, 13.71, 9.492], [7.737, 11.438, 9.862], [3.868, 11.438, 9.862], [1.933, 3.105, 10.029], [5.802, 3.105, 10.029], [7.737, 5.566, 10.435], [3.868, 5.566, 10.435], [1.934, 5.056, 10.703], [5.803, 5.056, 10.703], [0.0, 9.701, 10.712], [3.869, 9.701, 10.712], [0.0, 7.664, 10.85], [3.869, 7.664, 10.85], [1.934, 0.124, 11.139], [5.803, 0.124, 11.139], [1.934, 7.185, 11.331], [5.803, 7.185, 11.331], [-0.002, 14.166, 11.625], [3.868, 14.166, 11.625], [0.014, 12.124, 11.805], [3.862, 12.123, 11.805], [1.934, 2.202, 11.794], [5.803, 2.197, 11.787], [7.739, 1.731, 12.099], [3.868, 1.731, 12.099], [1.94, 4.177, 12.48], [5.81, 4.157, 12.466], [7.739, 10.383, 12.613], [3.865, 10.383, 12.613], [7.741, 8.09, 13.008], [3.862, 8.09, 13.008], [1.934, 10.019, 13.134], [5.802, 10.027, 13.123], [1.936, 7.785, 13.52], [5.804, 7.778, 13.49], [7.712, 14.034, 13.662], [3.89, 14.034, 13.662], [1.935, 1.958, 14.028], [5.803, 1.94, 14.035], [7.746, 1.524, 14.47], [3.866, 1.524, 14.47], [1.938, 6.136, 14.712], [5.806, 6.102, 14.617], [1.936, 4.022, 14.386], [5.805, 3.99, 14.372], [7.738, 11.058, 14.671], [3.863, 11.057, 14.672], [7.737, 3.639, 14.916], [3.871, 3.639, 14.916], [1.931, 10.633, 15.072], [5.8, 10.622, 15.062], [1.939, 8.691, 15.494], [5.807, 8.646, 15.47], [7.713, 13.182, 15.362], [3.893, 13.183, 15.362], [1.934, 12.57, 15.805], [5.802, 12.55, 15.758], [7.782, 0.521, 16.089], [3.831, 0.523, 16.088], [1.939, 7.026, 16.441], [5.806, 6.948, 16.366], [7.714, 6.776, 17.053], [3.899, 6.773, 17.056], [12.229, 12.852, 18.762], [9.677, 12.818, 17.946], [11.003, 10.655, 18.648], [12.096, 8.213, 18.566], [7.13, 12.855, 18.773], [8.355, 10.656, 18.648], [9.677, 8.589, 19.07], [11.051, 5.163, 18.274], [12.234, 2.826, 18.676], [5.809, 10.426, 18.728], [7.261, 8.228, 18.55], [8.285, 5.164, 18.273], [9.671, 2.934, 18.652], [10.98, 15.163, 17.993], [5.8, 4.977, 19.026], [7.109, 2.827, 18.675], [8.373, 15.164, 17.992], [5.806, 15.086, 18.814], [10.946, 13.452, 21.059], [8.417, 13.453, 21.064], [9.682, 11.032, 21.008], [11.013, 8.553, 21.174], [5.813, 13.46, 21.09], [7.105, 11.054, 21.066], [8.347, 8.547, 21.175], [9.674, 6.174, 20.401], [10.964, 3.774, 21.017], [12.261, 11.056, 21.067], [5.813, 8.507, 20.864], [7.136, 6.146, 20.954], [8.4, 3.766, 21.021], [9.684, 15.812, 20.96], [12.22, 6.155, 20.95], [5.814, 3.62, 21.184], [7.142, 15.804, 21.055], [12.226, 15.806, 21.063], [12.261, 12.668, 23.356], [9.682, 12.668, 23.356], [10.972, 10.251, 23.356], [12.261, 7.834, 23.356], [7.103, 12.668, 23.356], [8.392, 10.251, 23.356], [9.682, 7.834, 23.356], [10.972, 5.416, 23.356], [12.261, 2.999, 23.356], [5.813, 10.251, 23.356], [7.103, 7.834, 23.356], [8.392, 5.416, 23.356], [9.682, 2.999, 23.356], [10.972, 15.086, 23.356], [5.813, 5.416, 23.356], [7.103, 2.999, 23.356], [8.392, 15.086, 23.356], [5.813, 15.086, 23.356], [10.972, 13.474, 25.726], [8.392, 13.474, 25.726], [9.682, 11.057, 25.726], [10.972, 8.64, 25.726], [5.813, 13.474, 25.726], [7.103, 11.057, 25.726], [8.392, 8.64, 25.726], [9.682, 6.222, 25.726], [10.972, 3.805, 25.726], [12.261, 11.057, 25.726], [5.813, 8.64, 25.726], [7.103, 6.222, 25.726], [8.392, 3.805, 25.726], [9.682, 15.891, 25.726], [12.261, 6.222, 25.726], [5.813, 3.805, 25.726], [7.103, 15.891, 25.726], [12.261, 15.891, 25.726]]}, "structure_relaxed_by_DFT": {"cell_angstrom": [[7.737, 0.0, 0.0], [0.0, 14.504, 0.0], [0.0, 0.0, 31.226]], "elements": ["N", "N", "Ta", "Ta", "N", "N", "N", "N", "Ta", "Ta", "N", "N", "Ta", "Ta", "N", "N", "N", "N", "Ta", "Ta", "N", "N", "Ta", "Ta", "N", "N", "N", "N", "Ta", "Ta", "N", "N", "N", "N", "Ta", "Ta", "N", "N", "N", "N", "Ta", "Ta", "N", "N", "Ta", "Ta", "N", "N", "N", "N", "Ta", "Ta", "N", "N", "Ta", "Ta", "N", "N", "N", "N", "Ta", "Ta", "N", "N", "N", "N", "Ta", "Ta", "N", "N", "N", "N", "Ta", "Ta", "N", "N", "Ta", "Ta", "N", "N", "N", "N", "Ta", "Ta", "N", "N", "Ta", "Ta", "N", "N", "N", "N", "Ta", "Ta", "N", "N", "Zn", "Zn", "Zn", "Zn", "Zn", "Zn", "Zn", "Zn", "Zn", "Zn", "Zn", "Zn", "Zn", "Zn", "Zn", "Zn", "Zn", "Zn", "Zn", "Zn", "Zn", "Zn", "Zn", "Zn", "Zn", "Zn", "Zn", "Zn", "Zn", "Zn", "Zn", "Zn", "Zn", "Zn", "Zn", "Zn", "Zn", "Zn", "Zn", "Zn", "Zn", "Zn", "Zn", "Zn", "Zn", "Zn", "Zn", "Zn", "Zn", "Zn", "Zn", "Zn", "Zn", "Zn", "Zn", "Zn", "Zn", "Zn", "Zn", "Zn", "Zn", "Zn", "Zn", "Zn", "Zn", "Zn", "Zn", "Zn", "Zn", "Zn", "Zn", "Zn"], "positions_angstrom": [[3.867, 0.486, 5.5], [7.736, 0.486, 5.5], [1.933, 0.305, 6.056], [5.802, 0.305, 6.056], [7.736, 6.814, 6.424], [3.868, 6.814, 6.424], [1.934, 9.302, 6.699], [5.802, 9.302, 6.699], [7.737, 8.591, 7.091], [3.868, 8.591, 7.091], [1.933, 13.097, 6.981], [5.802, 13.097, 6.981], [1.934, 11.202, 7.47], [5.802, 11.202, 7.47], [7.736, 3.656, 7.608], [3.868, 3.656, 7.608], [7.737, 10.793, 7.864], [3.868, 10.793, 7.864], [1.933, 3.276, 8.118], [5.802, 3.276, 8.118], [1.933, 1.162, 7.839], [5.802, 1.162, 7.839], [7.736, 5.824, 8.02], [3.868, 5.824, 8.02], [1.934, 5.338, 8.497], [5.802, 5.338, 8.497], [7.737, 7.782, 8.84], [3.868, 7.782, 8.84], [1.934, 14.047, 8.973], [5.802, 14.047, 8.973], [1.934, 11.832, 9.39], [5.802, 11.832, 9.39], [7.737, 13.71, 9.492], [3.868, 13.71, 9.492], [7.737, 11.438, 9.862], [3.868, 11.438, 9.862], [1.933, 3.105, 10.029], [5.802, 3.105, 10.029], [7.737, 5.566, 10.435], [3.868, 5.566, 10.435], [1.934, 5.056, 10.703], [5.803, 5.056, 10.703], [0.0, 9.701, 10.712], [3.869, 9.701, 10.712], [0.0, 7.664, 10.85], [3.869, 7.664, 10.85], [1.934, 0.124, 11.139], [5.803, 0.124, 11.139], [1.934, 7.185, 11.331], [5.803, 7.185, 11.331], [-0.003, 14.146, 11.631], [3.872, 14.146, 11.631], [0.002, 12.116, 11.79], [3.867, 12.116, 11.79], [1.934, 2.187, 11.785], [5.803, 2.186, 11.786], [7.738, 1.73, 12.09], [3.868, 1.73, 12.09], [1.934, 4.19, 12.449], [5.802, 4.177, 12.44], [7.727, 10.368, 12.639], [3.878, 10.368, 12.639], [7.739, 8.117, 12.984], [3.867, 8.117, 12.984], [1.934, 10.023, 13.162], [5.803, 10.009, 13.175], [1.934, 7.83, 13.507], [5.803, 7.812, 13.512], [7.693, 14.038, 13.624], [3.912, 14.038, 13.624], [1.934, 1.97, 13.951], [5.803, 1.959, 13.959], [7.743, 1.544, 14.396], [3.862, 1.544, 14.396], [1.934, 6.134, 14.627], [5.802, 6.093, 14.58], [1.934, 4.06, 14.353], [5.803, 4.038, 14.344], [7.734, 11.051, 14.691], [3.872, 11.051, 14.691], [7.74, 3.629, 14.861], [3.866, 3.629, 14.861], [1.935, 10.657, 15.129], [5.803, 10.648, 15.176], [1.933, 8.679, 15.448], [5.802, 8.609, 15.442], [7.717, 13.23, 15.332], [3.889, 13.23, 15.332], [1.934, 12.652, 15.719], [5.803, 12.618, 15.716], [7.781, 0.556, 16.028], [3.825, 0.556, 16.028], [1.934, 7.005, 16.381], [5.802, 6.923, 16.358], [7.732, 6.884, 17.03], [3.873, 6.886, 17.03], [12.232, 12.951, 18.58], [9.674, 12.992, 17.896], [11.016, 10.799, 18.172], [12.109, 8.386, 18.393], [7.118, 12.951, 18.582], [8.333, 10.798, 18.172], [9.675, 8.847, 18.821], [11.018, 5.282, 18.282], [12.239, 2.9, 18.492], [5.806, 10.568, 18.252], [7.24, 8.386, 18.392], [8.333, 5.281, 18.285], [9.675, 3.028, 18.351], [10.967, 15.27, 17.948], [5.806, 5.015, 18.738], [7.111, 2.9, 18.494], [8.382, 15.27, 17.948], [5.806, 15.166, 18.532], [10.935, 13.336, 20.835], [8.415, 13.337, 20.836], [9.675, 10.954, 20.704], [11.009, 8.425, 20.864], [5.806, 13.395, 20.851], [7.099, 10.969, 20.713], [8.341, 8.424, 20.864], [9.676, 6.05, 20.554], [10.956, 3.635, 20.77], [12.251, 10.969, 20.713], [5.806, 8.482, 20.653], [7.107, 6.057, 20.718], [8.394, 3.636, 20.771], [9.676, 15.682, 20.681], [12.243, 6.057, 20.718], [5.806, 3.54, 20.889], [7.136, 15.705, 20.773], [12.214, 15.705, 20.774], [12.254, 12.525, 23.068], [9.675, 12.525, 23.068], [10.965, 10.108, 23.068], [12.254, 7.69, 23.068], [7.096, 12.525, 23.068], [8.386, 10.108, 23.068], [9.675, 7.69, 23.068], [10.965, 5.273, 23.068], [12.254, 2.856, 23.068], [5.807, 10.108, 23.068], [7.096, 7.69, 23.068], [8.386, 5.273, 23.068], [9.675, 2.856, 23.068], [10.965, 14.942, 23.068], [5.807, 5.273, 23.068], [7.096, 2.856, 23.068], [8.386, 14.942, 23.068], [5.807, 14.942, 23.068], [10.965, 13.331, 25.438], [8.386, 13.331, 25.438], [9.675, 10.913, 25.438], [10.965, 8.496, 25.438], [5.807, 13.331, 25.438], [7.096, 10.913, 25.438], [8.386, 8.496, 25.438], [9.675, 6.079, 25.438], [10.965, 3.662, 25.438], [12.254, 10.913, 25.438], [5.807, 8.496, 25.438], [7.096, 6.079, 25.438], [8.386, 3.662, 25.438], [9.675, 15.748, 25.438], [12.254, 6.079, 25.438], [5.807, 3.662, 25.438], [7.096, 15.748, 25.438], [12.254, 15.748, 25.438]]}, "notes_on_the_results": {"warnings": ["To fit the cell, the film's area is enlarged by over 5%. The metal's surface energy is that strained film's. The comparison with measurements used unstrained ones, so it doesn't test this one.", "The work to part, the contact angle and any cap on the work of adhesion are the strained film's too. A thick film or a drop would shed the strain, and its values would need a less strained cell."]}, "run_times": ["search of a film's placings with PET-MAD (168 atoms): 249 s on 16 vCPUs (AMD EPYC).", "r²SCAN+rVV10 relaxation of a slab, 5 runs (72 to 168 atoms): 43 to 1,055 s each on 16 vCPUs (AMD EPYC, Intel Xeon).", "r²SCAN+rVV10 levels of a slab (168 atoms): 147 s on 16 vCPUs (Intel Xeon).", "r²SCAN+rVV10 relaxation of a metal's crystal and slab, 4 runs (2 atoms): 11 to 48 s each on 16 vCPUs (AMD EPYC, Intel Xeon)."]}